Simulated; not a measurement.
{"formula": "CdMn3Cl8", "space_group": "R-3m", "property": "magnetic ordering temperature, exchange couplings and magnons", "method": {"name": "r²SCAN+U+rVV10 (U = 1.7 eV on Mn) fit to collinear orders' energies, with a classical Monte Carlo", "program": "The DFT code and UppASD 6.0.2", "known_error": "On oxides and fluorides with a U it was mostly too low, and came within a quarter of the measured ordering temperature for 7 of 9 in our first test but only 1 of 11 in a second, where it gave 0.1 to 2 times the measured one, and it was far too high for a ferromagnetic iodide."}, "notes": ["The couplings are from the energies of collinear orders, with the relaxed crystal held. 14 runs were made, in cells of up to 24 atoms. The k-meshes have 18 to 36 points.", "The magnons are from linear spin-wave theory without anisotropy.", "The Curie–Weiss temperature is much rougher than an ordering temperature, and can have the wrong sign where couplings compete.", "A coupling's neighbours are the number of such pairs that an atom of its first site has, on average.", "With the same couplings, quantum spins S would have mean-field and Curie–Weiss temperatures (S + 1)/S times as large as these classical ones.", "With a U the couplings and magnons may still be too strong. Classical spins order too low, which can hide that in the temperature.", "The remaining notes are on the crystal's structure and ground state.", "In our tests on five chlorides and bromides, the gap in r²SCAN with a U was up to 1.5 eV too narrow.", "r²SCAN+U+rVV10 can choose the wrong magnetic order, or give one to a crystal that really has none."], "caution": "Some of these results are doubtful; see the notes after them.", "values": {"neel_temperature_K": 5.7, "mean_field_temperature_K": 12, "curie_weiss_temperature_K": 8.1, "model_keeps_the_order": true, "magnon_bandwidth_meV": 2.3, "fastest_magnon_speed_km_per_s": 0.17, "slowest_magnon_speed_km_per_s": 0.08, "mean_spins_with_what_they_induce_μB": {"Mn": 5.0}, "chief_couplings": [{"pair": "Mn–Mn", "distance_Å": 3.73, "neighbours": 4, "spins": "parallel", "J_meV": 0.87}, {"pair": "Mn–Mn", "distance_Å": 7.23, "neighbours": 2, "spins": "opposed", "J_meV": -0.09}, {"pair": "Mn–Mn", "distance_Å": 7.23, "neighbours": 4, "spins": "opposed", "J_meV": -0.08}, {"pair": "Mn–Mn", "distance_Å": 7.46, "neighbours": 4, "spins": "parallel", "J_meV": -0.17}, {"pair": "Mn–Mn", "distance_Å": 7.46, "neighbours": 2, "spins": "parallel", "J_meV": -0.11}]}, "structure": {"cell": {"a": 7.459, "c": 17.439}, "sites": [["Cd", "3a", 0, 0, 0], ["Mn", "9e", 0.5, 0, 0], ["Cl", "6c", 0, 0, 0.2538], ["Cl", "18h", 0.1621, 0.8379, 0.5861]], "relaxed_in": "r²SCAN+U+rVV10 (U = 1.7 eV on Mn)", "starting_structure": "a calculated one from the Alexandria database"}, "ground_state": {"method": "r²SCAN+U+rVV10", "program": "dft", "energy_above_hull_meV_per_atom": 3, "magnetic_order": "antiferromagnetic"}, "notes_on_the_results": {"notes": ["They are fitted to E = −Σ J e·e over pairs of unit vectors, so a positive J favours parallel spins. There are 7 couplings, out to 7.5 Å, which take in those of longer bonds. Of the couplings, 2 are too small to tell from none, and taken as none. The fit misses the energies by 0.04 meV per spin, where those energies span 2.8 meV per spin. So large a misfit could hide weak couplings that matter, so the results are rough.", "All of one atom's couplings add up to: Mn +3.08 meV. In such a sum each counts as positive where it favours this order. In the model, parallel spins lie 0.49 meV per spin above this order, with the structure held.", "In the model this order is stable against every small turn, so no spiral, canting or other order lies lower.", "The remaining notes are on the crystal's structure and ground state.", "The crystal's relaxation began in space group C2/m with 12 atoms in the primitive cell, and ended within 0.03 Å of the higher symmetry of space group R-3m."]}, "run_times": {"this_property": ["r²SCAN+U+rVV10 single point, 13 runs (spin-polarised): from 8 s (12 atoms, 36 k-points) to 27 s (24 atoms, 24 k-points) on 16 vCPUs (Intel Xeon), summing to 3.6 min.", "r²SCAN+U+rVV10 single point (12 atoms, 36 k-points, spin-polarised): 14 s on 4 vCPUs (Intel Xeon).", "UppASD, classical Heisenberg Monte Carlo temperature scan with the model's ground state and spin waves (6 spins and 48 couplings per cell, supercells of some thousands of spins): 25 s on 16 vCPUs (AMD EPYC).", "Together these used 65 vCPU-minutes."]}}